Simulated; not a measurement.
{"formula": "Bi2OSF2", "space_group": "Pmc2_1", "property": "electric field gradients and quadrupole couplings", "method": {"name": "r²SCAN+rVV10", "program": "dft", "known_error": "In our tests on 74 crystals, 83 quadrupole couplings of various elements lay typically 10% from the measured ones, and within 25% four times in five, though small ones can be far off."}, "notes": ["The gradients are for atoms at rest. Vzz is the tensor's principal value of largest size. A coupling is the size of eQVzz/h, for the isotope's tabulated quadrupole moment Q (Stone, IAEA, INDC(NDS)-0833, 2021, and for Bi arXiv:2503.19488). A site's number counts its element's sites in the structure's order. The gradients are calculated with harder PAW data than usual, which can change the gradients at elements other than Bi by about a tenth.", "Spin–orbit coupling is left out, which can move the gradients at and beside Bi. In our tests it moved some heavy elements' by next to nothing, and Bi's in Bi₂Se₃ by over half.", "The remaining notes are on the crystal's structure and ground state.", "Without spin–orbit coupling, the gap in r²SCAN+rVV10 of a compound of Pb, Bi or Po can be far wider than the real one, as it is in PbTe and Bi₂Te₃.", "With spin–orbit coupling a gap in r²SCAN+rVV10 is usually too narrow, so it needn't be nearer the real one than the gap without."], "caution": "Some of these results are doubtful; see the notes after them.", "values": {"sites": {"Bi1": {"Vzz_1e21_V_per_m2": -43.2, "asymmetry": 0.22, "Vzz_axis": "at 29° to its shortest bond (to O)", "isotope": "209Bi", "quadrupole_coupling_size_MHz": 441, "highest_NQR_line_MHz": 73.2}, "Bi2": {"Vzz_1e21_V_per_m2": -43.6, "asymmetry": 0.7, "Vzz_axis": "at 72° to its shortest bond (to O)", "isotope": "209Bi", "quadrupole_coupling_size_MHz": 445, "highest_NQR_line_MHz": 71.2}, "O": {"Vzz_1e21_V_per_m2": -5.84, "asymmetry": 0.34, "isotope": "17O", "quadrupole_coupling_size_MHz": 3.62, "highest_NQR_line_MHz": 1.06}, "S": {"Vzz_1e21_V_per_m2": 2.59, "asymmetry": 0.65, "isotope": "33S", "quadrupole_coupling_size_MHz": 4.35, "highest_NQR_line_MHz": 2.32}, "F1": {"Vzz_1e21_V_per_m2": -5.82, "asymmetry": 0.45}, "F2": {"Vzz_1e21_V_per_m2": -1.04, "asymmetry": 0.84}}}, "structure": {"cell": {"a": 3.779, "b": 7.599, "c": 7.126}, "sites": [["Bi", "2a", 0, 0.1112, 0], ["Bi", "2b", 0.5, 0.3586, 0.3828], ["O", "2a", 0, 0.2002, 0.2902], ["S", "2b", 0.5, 0.1066, 0.6351], ["F", "2a", 0, 0.4381, 0.5828], ["F", "2b", 0.5, 0.3099, 0.0311]], "relaxed_in": "r²SCAN+rVV10", "starting_structure": "a calculated one from the Alexandria database"}, "ground_state": {"method": "r²SCAN+rVV10", "program": "dft", "energy_above_hull_meV_per_atom": 64, "magnetic_order": "none"}, "notes_on_the_results": {"notes": ["By Löwdin's projections, Bi1's p orbital along the axis of Vzz holds 0.69 electrons, and the two across it 0.57 each on average; Bi2's p orbital along the axis of Vzz holds 0.65 electrons, and the two across it 0.48 each on average. These counts move charge from anions to cations, so they compare only between sites with like neighbours, and to about 0.03 electron. In our tests an imbalance of under 0.2 electron followed the gradient poorly.", "Where the asymmetry is near 1, Vzz's sign and axis say little."]}, "run_times": {"this_property": ["r²SCAN+rVV10 single point with electric field gradients (12 atoms, 192 k-points, 800 eV cutoff): 61 s on 4 vCPUs (AMD EPYC).", "r²SCAN+rVV10 single point (12 atoms, 192 k-points): 32 s on 4 vCPUs (AMD EPYC).", "Together these used 6.2 vCPU-minutes."]}}